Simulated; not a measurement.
{"fragment": "HCl", "formula": "HCl", "covered_by": "Si*, 9 in the cell, or 5.9 a nm²", "face": "TaSi₂(10-12)", "about": "Part of a network of reactions for the thermal atomic layer deposition of TaSi2 on itself. The slab was cut from the crystal at rev-vdW-DF2's lattice (a = 4.800, c = 6.586 Å), and is 7.6 Å thick, with its lowest 52% of atoms held and Si outermost. In rev-vdW-DF2 it had the lowest surface energy of 24 endings of 6 low-index faces that aren't polar, each in its smallest cell, at chemical potentials midway between those of the film's equilibria with its two neighbouring solids. In rev-vdW-DF2's tests of this slab with Cl, CO and an adatom, a finer k-mesh than the energies' moved an energy of adsorption by up to 0.009 eV (0.6%), a wider cell (where the site was the same) by 0.01 eV (0.7%), and more held layers by 0.06 eV (3.8%), where the percentages are of those energies' mean size.", "method": "Plane-wave PAW DFT in our DFT code. rev-vdW-DF2 made the structures and vibrations, from starts that learned potentials proposed, and r²SCAN+rVV10, optB88-vdW and RPBE are single points on those structures. optB88-vdW is close kin to rev-vdW-DF2, so their agreement shows little. RPBE has no dispersion, so it binds large fragments too weakly, to the slab and to each other. A star marks what is adsorbed. Energies are electronic, with no zero-point energy unless they say so. PET-MAD ran with D3 dispersion. The slab is Ta27Si60, with its lowest 45 atoms held, in a cell of 1.53 nm² by 25 Å, with a dipole correction. Its k-mesh is 2×2 shifted for structures and 3×3 shifted for energies, which are extrapolated from a Gaussian smearing of 0.2 eV. Each energy had a search for lower electronic states. rev-vdW-DF2's also tested for a magnet, and the other methods have spin only where it found one. In a bond or a structure the slab's atoms are marked (s) and the layer's (l), and z is from the slab's highest atom under the layer alone. Atoms count as bonded within 1.22 times the sum of their covalent radii plus 0.1 Å, and hollows of different stacking aren't told apart. Wavenumbers are with the slab held still, so by the reduced mass the stretch of a bond to one of its atoms is too low, by up to about half where that atom is much the lighter. The layer is held still too, so the stretch of a heavy atom's bond to one of its light atoms can be several times too low. The layer serves as the surface. Its atoms stay near their places in the lowest arrangement found in which all touch the slab, and none of the slab's moves by over about 1.8 Å. Each energy is taken against that layer alone. Whatever the equation names is added to the whole layer. Whether such a layer would form, or last at a process's temperature, isn't tested here.", "the_layer_alone_in_rev-vdW-DF2": {"copies_by_their_bonds": {"Si to 2 Si and 2 Ta": 3, "Si to 2 Si and 1 Ta": 2, "Si to 3 Si and 1 Ta": 2, "Si to 1 Si and 2 Ta": 1, "Si to 3 Si and 2 Ta": 1}, "contacts_of_bonding_length_between_copies": {"Si–Si": 8}}, "known_errors": ["Against 9 binding energies of H, O and small molecules on Ru, Rh and Ir, derived from measurements, the mean absolute error was 0.33 eV (29% of the mean size) in rev-vdW-DF2, 0.49 (43%) in r²SCAN+rVV10, 0.33 (29%) in optB88-vdW and 0.29 (25%) in RPBE. In rev-vdW-DF2, all of them were too strong. RPBE's error is mostly that of NH₃ and two alkanes, which it binds too weakly or not at all. In rev-vdW-DF2, 7 differences between them of over 0.2 eV (0.61 on average) were 25% off, and 100% had the right sign. So rev-vdW-DF2 missed our pass mark (0.2 eV and 25%, with differences under 50% off and 85% right in sign). Trends between faces are barely tested. No measured case had a halogen, a precursor or a large ligand, or was on Mo or a compound.", "That check is of clean faces. Among spectators only two values were checked, water's binding among O on Ru and CO's barrier to burning among O on Rh (with 0.44 of a layer, against the measured 0.5), and the mean absolute error was 0.18 eV (20% of the mean size) in rev-vdW-DF2, 0.33 (37%) in r²SCAN+rVV10, 0.18 (21%) in optB88-vdW and 0.27 (30%) in RPBE. These are too few for a pass.", "A lower arrangement may exist. A fragment that is no step's reactant has seldom had such a start.", "Of 161 random states and tops on covered faces, a search twice as long from another seed found one lower by over 0.1 eV for 29 (18%), by 1.12 eV at most, and only a higher one for 25. It found one for 1 of the 2 that had none.", "In 14 random cases with no spin in the narrower cells, VASP's r²SCAN+rVV10 gave the saddles' heights over their two ends within 0.008 eV of this program's on average (1.0% of their mean size), and 0.04 eV at worst."], "search": "The learned potential PET-MAD relaxed 32 starts, and then 16 changes to the lowest. Another learned potential relaxed the lowest again, with more starts. DFT relaxed 5 of the proposed structures.", "reaction": "HCl(g) → HCl*", "its_energy_eV": {"covered": {"rev-vdW-DF2": -0.28, "r²SCAN+rVV10": -0.28, "optB88-vdW": -0.32, "RPBE": 0.05, "range": "0.37 eV, 159% of their mean size (0.04 eV without RPBE)", "signs": "differ, but only by RPBE's"}, "clean": {"rev-vdW-DF2": -0.24, "r²SCAN+rVV10": -0.24, "optB88-vdW": -0.28, "RPBE": 0.01}}, "rise_from_the_clean_face_eV": {"rev-vdW-DF2": -0.04, "r²SCAN+rVV10": -0.04, "optB88-vdW": -0.04, "RPBE": 0.04, "range": "0.08 eV, of values near zero (0.00 eV without RPBE)", "signs": "differ, but only by RPBE's"}, "in_rev-vdW-DF2": {"bonded": "no bond to the slab", "bonded_on_the_clean_face": "no bond to the slab", "bonds_to_the_slab_Å": "none, and the nearest contact is 2.73 Å", "own_bonds_Å": {"Cl1–H2": 1.31}, "bader_charge_e": -0.07, "bader_charges_e": {"Cl1": -0.33, "H2": 0.26}, "work_function_eV": {"the_layer_alone": 4.92, "with_it": 5.07}, "wavenumbers_cm-1": "28 38 58 173 278 2567", "structure_Å": "Cl1 0.00 0.00 2.93; H2 -0.61 -0.50 1.89"}, "run_times": ["a search for a fragment's layers with the learned potential PET-MAD (120 atoms): 3,167 s on 16 vCPUs (AMD EPYC).", "anneals by molecular dynamics, and relaxations with a learned potential, and not DFT (96 atoms): 132 s on one shared H100.", "relaxations with a learned potential, and not DFT, 2 runs (96 to 98 atoms): 1 to 10 s each on one shared H100.", "rev-vdW-DF2 relaxation of a slab in our DFT code, 9 runs (96 to 98 atoms): 66 to 665 s each on 16 vCPUs (AMD EPYC, Intel Xeon).", "rev-vdW-DF2 single point on a slab in our DFT code, with a search for lower electronic states, 4 runs (96 to 98 atoms): 49 to 662 s each on 16 vCPUs (AMD EPYC, Intel Xeon).", "a search for a fragment's poses with the learned potential PET-MAD (98 atoms): 251 s on 16 vCPUs (Intel Xeon).", "r²SCAN+rVV10 single point on a slab in our DFT code, with a search for lower electronic states, 2 runs (96 to 98 atoms): 274 to 284 s each on 16 vCPUs (AMD EPYC, Intel Xeon).", "optB88-vdW single point on a slab in our DFT code, with a search for lower electronic states, 2 runs (96 to 98 atoms): 49 to 99 s each on 16 vCPUs (AMD EPYC, Intel Xeon).", "RPBE single point on a slab in our DFT code, with a search for lower electronic states, 2 runs (96 to 98 atoms): 56 to 88 s each on 16 vCPUs (Intel Xeon).", "rev-vdW-DF2 force constants of an adsorbate by finite differences in our DFT code (98 atoms): 300 s on 16 vCPUs (AMD EPYC)."]}